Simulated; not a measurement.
{"formula": "Sc2InSe", "space_group": "P6_3/mmc", "property": "surface energy and work function", "of": {"face": "(0 0 0 1)", "terminations": ["In, with Sc at 2.20 Å beneath it as cut", "Sc, with Se at 1.62 Å beneath it as cut"]}, "method": {"name": "r²SCAN on a slab", "program": "dft", "known_error": "In our r²SCAN tests, work functions were 0.2 eV too low on average and up to 0.7 (37 faces of 16 crystals), and five elements' mean surface energies within 21% of measurement; compounds' are untested."}, "notes": ["The surface stress is rough: in our test on one face of a metal, it went from 0.8 to 1.9 N/m with the mesh and the thickness.", "The cut breaks 25.4 Sc–In (3.06 Å) bonds per nm², for the two new faces together.", "The slab's two sides differ, so its energy and stress are their means, and any pair of numbers is in the order of the terminations.", "The slab is bare and stoichiometric. A learned potential (PET-OMat) chose its cut and starting positions, from which r²SCAN relaxed it, with its middle held. A reconstruction may have been missed, and no other thickness was tried."], "structure": {"cell": {"a": 3.691, "c": 15.27}, "sites": [["Sc", "4f", "1/3", "2/3", 0.6059], ["In", "2c", "1/3", "2/3", 0.25], ["Se", "2a", 0, 0, 0]], "relaxed_in": "r²SCAN", "starting_structure": "a calculated one from the Alexandria database", "slab": {"atoms": 8, "thickness_A": 15.3, "surface_cell": {"a": 3.69, "b": 3.69, "gamma": 120.0}}}, "values": {"mean_surface_energy_J_per_m2": 1.52, "work_function_eV": [4.05, 3.85], "mean_tensile_surface_stress_averaged_over_directions_N_per_m": 1.7, "outer_atoms_move_out_from_slab_middle_A": [{"In": 0.0}, {"Sc": 0.0}]}, "ground_state": {"method": "r²SCAN", "program": "dft", "energy_above_hull_meV_per_atom": 62, "magnetic_order": "none"}, "notes_on_the_results": {"notes": ["Another cut of this face gives 1.32 J/m²."]}, "run_times": {"this_property": ["The learned potential PET-OMat, first guess at the structure, which DFT may not use (8 atoms): 8 s on 4 vCPUs (Intel Xeon).", "The learned potential PET-OMat, screening and relaxations of candidate slabs, 3 runs (at most 112 atoms): from 24 s (1 face) to 4.2 min (13 faces) on 16 vCPUs, summing to 6.6 min.", "r²SCAN relaxation in a fixed cell, 4 runs (cell with vacuum): from 17 s (16 atoms, 60 k-points, 5 steps) to 3.7 min (64 atoms, 15 k-points, 6 steps) on 16 vCPUs, summing to 7.0 min.", "r²SCAN relaxation in a fixed cell (8 atoms, 100 k-points, cell with vacuum, 4 steps): 52 s on 4 vCPUs (Intel Xeon).", "r²SCAN single point, 6 runs: from 26 s (16 atoms, 135 k-points, cell with vacuum) to 4.0 min (64 atoms, 32 k-points, cell with vacuum) on 16 vCPUs, summing to 12 min.", "r²SCAN single point, 4 runs (8 atoms): from 16 s (1,125 k-points) to 1.8 min (1,260 k-points) on 4 vCPUs (Intel Xeon), summing to 3.8 min.", "Together these used 7.2 vCPU-hours.", "These runs were for 5 cuts of its faces together."]}}